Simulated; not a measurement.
{"formula": "CeIrGe", "space_group": "Pnma", "property": "magnetic ordering temperature, exchange couplings and magnons", "method": {"name": "r²SCAN linear response, with a classical Monte Carlo", "program": "The DFT code and UppASD 6.0.2"}, "notes": ["The spins are turned slightly, with all the electrons free to relax, and the energy is mapped on E = −Σ J e·e over pairs of unit vectors, so a positive J favours parallel spins.", "The response is on a k-mesh of 432 points, with 132 empty bands and a smearing of 0.1 eV.", "The Curie–Weiss temperature is much rougher than an ordering temperature, and can have the wrong sign where couplings compete.", "The remaining notes are on the crystal's structure and ground state.", "r²SCAN leaves the 4f electron of trivalent Ce at the Fermi level, which can make an insulator a metal. A partly filled 4f shell has several states in r²SCAN, and a calculation can end in one that is up to 0.1 eV per atom above the lowest.", "r²SCAN can give a metal moments that are too large, or that the real one lacks, and can choose the wrong order."], "caution": "Some of these results are doubtful; see the notes after them.", "structure": {"cell": {"a": 7.11, "b": 4.407, "c": 7.54}, "sites": [["Ce", "4c", 0.016, 0.25, 0.1992], ["Ir", "4c", 0.2874, 0.25, 0.9109], ["Ge", "4c", 0.176, 0.25, 0.5834]], "relaxed_in": "r²SCAN", "starting_structure": "a measured one from the Crystallography Open Database"}, "values": {"curie_temperature_K": null}, "ground_state": {"method": "r²SCAN", "program": "dft", "energy_above_hull_meV_per_atom": 0, "magnetic_order": "ferromagnetic"}, "notes_on_the_results": {"notes": ["Because of the f moments of Ce, none of the figures below is given as a value.", "In this calculation it is a metal. Its spins are Ce 0.86 μB, with what they induce around them. Spin–orbit coupling is left out, and the functional describes the f moments of Ce badly, so what follows may be far from the truth.", "The chief couplings in meV, each with the first atom's number of such neighbours: Ce–Ce +0.73 (2 at 3.64 Å), +4.91 (2 at 3.73 Å), +2.37 (2 at 4.41 Å), +0.79 (2 at 5.05 Å), +1.04 (4 at 5.49 Å), +1.69 (4 at 5.71 Å). They are chosen by strength, number and nearness, and the strongest left out is Ce–Ce +1.19 (2 at 8.02 Å).", "All of one atom's couplings add up to: Ce +32.3 meV. The model fades them out between 7 and 14 Å, and each sum is of the faded ones, though the chief couplings are given whole.", "In the model this order is stable against every small turn, so no spiral, canting or other order lies lower.", "In a classical Monte Carlo (UppASD) it orders at 102 K, against 125 K in mean field. Moments this small change their size as they turn, which the model leaves out, so the temperatures may be wrong by a factor of two or more. The Curie–Weiss temperature is +125 K.", "Magnons, by UppASD's linear spin-wave theory without anisotropy: their band is 106 meV wide, and the stiffness D of ħω = Dq² is 290 meV Å², the geometric mean of three principal values that run from 230 to 390. That is an exchange stiffness A of 1.7 pJ/m. The higher magnons would be broadened by the electrons' spin flips."]}, "run_times": {"this_property": ["r²SCAN single point (12 atoms, 60 k-points, spin-polarised, light settings): 64 s on 4 vCPUs (AMD EPYC).", "r²SCAN single point with exchange couplings (12 atoms, 432 k-points, spin-polarised): 47 min on 16 vCPUs (AMD EPYC).", "UppASD, classical Heisenberg Monte Carlo temperature scan with the model's ground state and spin waves (4 spins and 404 couplings per cell, supercells of some thousands of spins): 30 s on 16 vCPUs (Intel Xeon).", "Together these used 13 vCPU-hours."]}}